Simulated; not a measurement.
{"formula": "Mg2Rh5SiP2", "space_group": "P4/mbm", "property": "electric field gradients and quadrupole couplings", "method": {"name": "r²SCAN", "program": "dft", "known_error": "In our tests on 74 crystals, 83 quadrupole couplings of various elements lay typically 10% from the measured ones, and within 25% four times in five, though small ones can be far off."}, "notes": ["The gradients are for atoms at rest. Vzz is the tensor's principal value of largest size. A coupling is the size of eQVzz/h, for the isotope's tabulated quadrupole moment Q (Stone, IAEA, INDC(NDS)-0833, 2021). A site's number counts its element's sites in the structure's order."], "caution": "Some of these results are doubtful; see the notes after them.", "structure": {"cell": {"a": 9.186, "c": 3.348}, "sites": [["Mg", "4g", 0.1712, 0.6712, 0], ["Rh", "2c", 0, 0.5, 0.5], ["Rh", "8j", 0.0734, 0.2045, 0.5], ["Si", "2a", 0, 0, 0], ["P", "4g", 0.3705, 0.8705, 0]], "relaxed_in": "r²SCAN", "starting_structure": "a calculated one from the Alexandria database"}, "values": {"sites": {"Mg": {"Vzz_1e21_V_per_m2": 1.2, "asymmetry": 0.55, "Vzz_axis": "at right angles to c", "isotope": "25Mg", "quadrupole_coupling_size_MHz": 5.77, "highest_NQR_line_MHz": 1.64}, "Rh1": {"Vzz_1e21_V_per_m2": -2.38, "asymmetry": 0.28}, "Rh2": {"Vzz_1e21_V_per_m2": -4.01, "asymmetry": 0.8}, "Si": {"Vzz_1e21_V_per_m2": -0.83, "asymmetry": 0.0}, "P": {"Vzz_1e21_V_per_m2": -3.78, "asymmetry": 0.13}}}, "ground_state": {"method": "r²SCAN", "program": "dft", "energy_above_hull_meV_per_atom": 94, "magnetic_order": "none"}, "notes_on_the_results": {"notes": ["At Rh1, Rh2, Si and P, a coarser mesh of k-points may change the gradient by up to a quarter, or by 0.04 × 10²¹ V/m² where it is small."]}, "run_times": {"this_property": ["r²SCAN single point with electric field gradients, 2 runs (20 atoms): 8 s (324 k-points) and 9 s (650 k-points) on 16 vCPUs (AMD EPYC)."]}}